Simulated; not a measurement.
{"formula": "Ta2N", "space_group": "P-31m", "property": "phonon-limited electrical resistivity", "method": {"name": "Harmonic phonons and their coupling to the electrons by linear response in PBEsol, with spin–orbit coupling, and then the Boltzmann equation, whose result our own script scales to the converged plasma energy", "program": "dft", "known_error": "In our tests on 16 heavy metals it gave 0.6 to 1.3 times the measured resistivities, and typically 0.85 times."}, "notes": ["The mesh of phonons stands for a supercell 12 Å wide. The electrons' smearing of 0.4 eV, with which the phonons were calculated, can hide a weak charge-density wave.", "The resistivity that is given without an axis is the inverse of the conductivity's mean over directions, the mean free path is a mean too, and the plasma energy a root mean square.", "In our tests on 19 superconductors, which were without spin–orbit coupling, λ in PBEsol missed the value inferred from experiment by a factor of 1.4 on average.", "It's in PBEsol since the DFT code's linear response in r²SCAN doesn't take spin–orbit coupling."], "caution": "Some of these results are doubtful; see the notes after them.", "structure": {"cell": {"a": 5.292, "c": 4.928}, "sites": [["Ta", "6k", 0.3333, 0, 0.2466], ["N", "1a", 0, 0, 0], ["N", "2d", "1/3", "2/3", 0.5]], "relaxed_in": "r²SCAN", "starting_structure": "a calculated one from the Materials Project"}, "values": {"resistivity_300K_microohm_cm": 29, "resistivity_by_axis_300K_microohm_cm": {"a": 40, "c": 19}, "resistivity_rise_300K_percent_per_K": 0.37, "resistivity_77K_microohm_cm": 4.7, "resistivity_of_8nm_wire_along_best_of_three_axes_300K_microohm_cm": 28, "current_weighted_mean_free_path_300K_nm": 5.7, "drude_lifetime_300K_fs": 11, "electronic_thermal_conductivity_by_wiedemann_franz_300K_W_per_m_K": 25, "plasma_energy_eV": 3.9, "root_mean_square_fermi_speed_1e6_m_per_s": 0.48, "states_of_both_spins_at_fermi_level_per_eV_per_atom": 0.33, "electron_phonon_coupling_lambda": 0.39, "transport_electron_phonon_coupling": 0.4, "phonon_energy_below_which_half_of_the_transport_coupling_lies_meV": 16}, "measured": ["Measured on Ta2N (hexagonal, P63/mmc): resistivity 263 μΩ cm.", "Measured on Ta2N (hexagonal): resistivity 263 μΩ cm.", "Measured on Ta2N (phase not stated): resistivity 263 μΩ cm (293 K)."], "ground_state": {"method": "r²SCAN", "program": "dft", "energy_above_hull_meV_per_atom": 0, "magnetic_order": "none"}, "notes_on_the_results": {"notes": ["The values aren't for the structure given, but for the one to which it relaxes again in PBEsol without spin–orbit coupling, where its volume is 1.4% smaller.", "In μΩ cm, the resistivity is 1207 times the transport coupling, λ_tr, over the square of the plasma energy in eV, times 0.93 for how fully 300 K excites the phonons, and times 1.00 for the rest: the current favours the states that scatter least, and the bands change within kT of the Fermi level. The rise with temperature and the value at 77 K are by Ziman's formula, which at 77 K lay 10 to 80% above the full Boltzmann equation in our tests.", "The wire is a square one along c, the best of three directions at right angles, whose walls scatter every electron diffusely.", "The mean free path isn't scaled to the converged plasma energy, and its convergence with the mesh for the Fermi surface wasn't checked. With an eighth of the points on the mesh for the Fermi surface, the resistivity comes out within 1%, and the wire's differs by 4%. The full mesh's density of states is within 3% of the converged one. The phonons' own mesh wasn't refined. The phonons were calculated directly at only some of the wavevectors that would double the primitive cell, so an instability there could be missed. They are only interpolated at q = (0, 0, 0.5) and q = (0.5, 0, 0.5) in the reciprocal axes of the cell that is given."]}, "run_times": {"this_property": ["PBEsol single point, 2 runs (9 atoms): 3 s (96 k-points) and 13 s (10×10×10 k-mesh) on 4 vCPUs (Intel Xeon).", "PBEsol relaxation (9 atoms, 392 k-points, 7 steps): 44 s on 4 vCPUs (Intel Xeon).", "PBEsol+SOC DFPT electron–phonon coupling with its ground state, Boltzmann resistivity and Eliashberg equations (9 atoms, 324 k-points, 12-point q-mesh, 6,144-point fine k- and q-mesh): 4.0 h on 60 vCPUs (Intel Xeon).", "Together these used 238 vCPU-hours."]}}